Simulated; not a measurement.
{"formula": "Na(ClO2)F2", "space_group": "Cmcm", "property": "relaxed structure and formation energy", "method": {"name": "r²SCAN", "program": "dft", "known_error": "On oxides and halides in our tests, it missed measured formation enthalpies by 0.07 eV per atom and volumes by 1% on average. Its competing phases and elements may have used any of our builds. Put on one zero, their energies agreed within 0.13 meV per atom in nine of ten, but about one magnetic run in fifty ended in another state."}, "notes": ["A learned potential took the relaxation's first steps, and DFT finished it. No distortion of lower symmetry was looked for, except any that an order of spins or orbitals brings, so the crystal may be unstable against one.", "The hull is built from a list of measured and predicted phases of these elements, in the same method. Most of those were relaxed by a learned potential and then loosely by DFT, which in a few left the potential's cell as it was.", "The formation energy is relative to bcc Na, Cl₂ molecules, O₂ molecules and F₂ molecules.", "Our list of phases has no other structure of this formula, so none was compared.", "The gap of a halide in r²SCAN is typically 25 to 35% too narrow, by our tests."], "values": {"formation_energy_eV_per_atom": -1.134, "energy_above_hull_meV_per_atom": 39, "cohesive_energy_eV_per_atom": 2.77, "band_gap_eV": 3.81, "gap_is_direct": true, "least_direct_gap_eV": 3.81, "density_g_per_cm3": 2.36, "volume_Å3_per_atom": 15.07, "magnetic_order": "none", "dimensions_of_bonding": 3, "is_polar": false, "nearest_neighbours_Å": {"Cl–O": 1.43, "Cl–F": 1.99, "Na–F": 2.26}, "neighbours": {"Na": "4 F at 2.26 Å and 2 O at 2.48 Å [NaF₄O₂ octahedron, angles 77 to 103°]", "Cl": "2 O at 1.43 Å (114° apart) and 2 F at 1.99 Å", "O": "1 Cl at 1.43 Å and 1 Na at 2.48 Å", "F": "1 Cl at 1.99 Å and 2 Na at 2.26 Å"}, "shortest_distances_of_other_pairs_Å": {"Na–Na": 3.47}, "lowest_mixture_of_other_formulas": [{"formula": "O2", "space_group": "C2/m", "share_of_atoms": 0.333, "formation_energy_eV_per_atom": -0.028, "structure_is_from": "the Materials Project"}, {"formula": "NaClF4", "space_group": "I4/mcm", "share_of_atoms": 0.333, "formation_energy_eV_per_atom": -1.485, "structure_is_by_analogy": true}, {"formula": "NaF", "space_group": "Fm-3m", "share_of_atoms": 0.222, "formation_energy_eV_per_atom": -2.951, "structure_is_from": "the Materials Project"}, {"formula": "Cl2", "space_group": "Cmce", "share_of_atoms": 0.111, "formation_energy_eV_per_atom": -0.108, "structure_is_from": "the Materials Project"}], "energy_above_that_mixture_meV_per_atom": 39}, "structure": {"cell": {"a": 6.746, "b": 7.724, "c": 6.94}, "sites": [["Na", "4a", 0, 0, 0], ["Cl", "4c", 0, 0.4155, 0.25], ["O", "8f", 0, 0.314, 0.077], ["F", "8g", 0.2092, 0.9614, 0.25]], "relaxed_in": "r²SCAN", "before_relaxation": {"source": "a calculated one from the Alexandria database", "space_group": "Cmcm", "cell": {"a": 6.841, "b": 8.02, "c": 7.074}, "sites": [["Na", "4a", 0, 0, 0], ["Cl", "4c", 0, 0.4108, 0.25], ["O", "8f", 0, 0.3124, 0.0789], ["F", "8g", 0.2097, 0.9617, 0.25]]}}, "notes_on_the_results": {"notes": ["Through its 2 O and 4 F, Na shares edges with 2 Na, and corners with 6 Cl. Through its 2 O and 2 F, Cl shares corners with 6 Na.", "The relaxed crystal is itself among the listed phases, one from Alexandria.", "No moments survive from a start with parallel spins.", "The band gap is direct, at the zone-boundary point k = (0.5, 0.5, 0). Here k is in the reciprocal axes of the conventional cell."]}, "run_times": {"relaxation_and_ground_state": ["The learned potential PET-MAD, first guess at the structure, which DFT may not use (12 atoms): 20 s on 4 vCPUs (AMD EPYC).", "r²SCAN single point, 2 runs (12 atoms): 14 s (60 k-points, spin-polarised) and 15 s (216 k-points) on 4 vCPUs (Intel Xeon).", "r²SCAN relaxation (12 atoms, 60 k-points, 5 steps): 14 s on 4 vCPUs (Intel Xeon).", "r²SCAN single point with band energies, 2 runs (12 atoms, 60 k-points): 15 s (bands at 43 k-points) and 17 s (bands at 76 k-points) on 4 vCPUs (Intel Xeon).", "Together these used 6.3 vCPU-minutes."]}}